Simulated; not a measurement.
{"formula": "Cs3Sr2SnBr9", "space_group": "P-3m1", "property": "effective masses", "method": {"name": "r²SCAN+rVV10 without spin–orbit coupling or phonons, as the bare bands' conductivity masses, averaged over each edge's carriers at 300 K", "program": "The DFT code and BoltzTraP2 26.3.1", "known_error": "We have no test on bands as narrow as its holes', whose masses depend strongly on the functional, and whose real carriers often hop as small polarons, while in our tests the electrons' masses of 12 semiconductors were 8% off HSE06's."}, "notes": ["A carrier's mass is the harmonic mean over directions.", "The distance to the next band is the least at one k-point, among the states within 0.1 eV of the edge.", "Spin–orbit coupling on its heavy atoms can change the masses markedly.", "The remaining notes are on the crystal's structure and ground state.", "The gap of a halide in r²SCAN+rVV10 is typically 25 to 35% too narrow, by our tests.", "With spin–orbit coupling a gap in r²SCAN+rVV10 is usually too narrow, so it needn't be nearer the real one than the gap without."], "structure": {"cell": {"a": 8.314, "c": 10.189}, "sites": [["Cs", "1a", 0, 0, 0], ["Cs", "2d", "1/3", "2/3", 0.338], ["Sr", "2d", "1/3", "2/3", 0.832], ["Sn", "1b", 0, 0, 0.5], ["Br", "3e", 0.5, 0, 0], ["Br", "6i", 0.1654, 0.8346, 0.6641]], "relaxed_in": "r²SCAN+rVV10", "starting_structure": "a calculated one from the Alexandria database"}, "values": {"electron_mass_mₑ": 0.69, "electron_masses_by_direction_mₑ": {"in the ab plane": 0.52, "along c": 2.1}, "electron_density_of_states_mass_mₑ": 0.74, "effective_density_of_conduction_states_at_300_K_per_cm3": 1.6e+19, "conduction_bottom_at": "A", "distance_to_the_next_conduction_band_eV": 0.25, "hole_mass_mₑ": 5.3, "hole_masses_by_direction_mₑ": {"in the ab plane": 4.0, "along c": 15}, "hole_density_of_states_mass_mₑ": 7.6, "effective_density_of_valence_states_at_300_K_per_cm3": 5.3e+20, "valence_top_at": "H", "distance_to_the_next_valence_band_eV": 1.04}, "ground_state": {"method": "r²SCAN+rVV10", "program": "dft", "energy_above_hull_meV_per_atom": 45, "magnetic_order": "none"}, "run_times": {"this_property": ["r²SCAN+rVV10 single point with band energies, 5 runs (15 atoms, 18 k-points): from 7 s (bands at 17 k-points) to 66 s (bands at 320 k-points) on 16 vCPUs, summing to 2.7 min.", "BoltzTraP2, band interpolation and Boltzmann transport (15 atoms, 5 bands, 181 irreducible k-points): 3 s on 4 vCPUs (AMD EPYC).", "Together these used 44 vCPU-minutes."]}}